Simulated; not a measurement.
{"formula": "C6H8N2", "space_group": "P2_1/c", "property": "electric field gradients and quadrupole couplings", "method": {"name": "r²SCAN+rVV10", "program": "dft", "known_error": "In our tests on 74 crystals, 83 quadrupole couplings of various elements lay typically 10% from the measured ones, and within 25% four times in five, though small ones can be far off."}, "notes": ["The gradients are for atoms at rest. Vzz is the tensor's principal value of largest size. A coupling is the size of eQVzz/h, for the isotope's tabulated quadrupole moment Q (Stone, IAEA, INDC(NDS)-0833, 2021). A site's number counts its element's sites in the structure's order.", "Our tests had no ²H, and no ¹⁴N in a molecule. Where water or a CH₃, NH₃ or NH₄ group turns, a measured coupling is an average, and can be far smaller.", "The remaining notes are on the crystal's structure and ground state.", "In a crystal of molecules, the gap in r²SCAN+rVV10 was typically 35 to 45% narrower than by G₀W₀ in our tests."], "caution": "The crystal's structure or ground state is in some doubt; see the notes after the results.", "values": {"sites": {"C1": {"Vzz_1e21_V_per_m2": 2.88, "asymmetry": 0.54}, "C2": {"Vzz_1e21_V_per_m2": 2.99, "asymmetry": 0.52}, "C3": {"Vzz_1e21_V_per_m2": 0.77, "asymmetry": 0.48}, "H1": {"Vzz_1e21_V_per_m2": 2.68, "asymmetry": 0.07, "isotope": "2H", "quadrupole_coupling_size_MHz": 0.185, "highest_NQR_line_MHz": 0.142}, "H2": {"Vzz_1e21_V_per_m2": 2.81, "asymmetry": 0.03, "isotope": "2H", "quadrupole_coupling_size_MHz": 0.194, "highest_NQR_line_MHz": 0.147}, "H3": {"Vzz_1e21_V_per_m2": 2.75, "asymmetry": 0.04, "isotope": "2H", "quadrupole_coupling_size_MHz": 0.19, "highest_NQR_line_MHz": 0.144}, "H4": {"Vzz_1e21_V_per_m2": 2.8, "asymmetry": 0.02, "isotope": "2H", "quadrupole_coupling_size_MHz": 0.194, "highest_NQR_line_MHz": 0.147}, "N": {"Vzz_1e21_V_per_m2": -10.2, "asymmetry": 0.44, "Vzz_axis": "at 58° to its shortest bond (to C)", "isotope": "14N", "quadrupole_coupling_size_MHz": 5.04, "highest_NQR_line_MHz": 4.34}}}, "structure": {"cell": {"a": 5.441, "b": 4.861, "c": 10.626, "beta": 106.1}, "sites": [["C", "4e", 0.0217, 0.0473, 0.125], ["C", "4e", 0.1771, 0.1869, 0.0612], ["C", "4e", 0.3709, 0.1078, 0.631], ["H", "4e", 0.0433, 0.0863, 0.2284], ["H", "4e", 0.333, 0.594, 0.0845], ["H", "4e", 0.3717, 0.0901, 0.7334], ["H", "4e", 0.4383, 0.6678, 0.8735], ["N", "4e", 0.1533, 0.1368, 0.9345]], "relaxed_in": "r²SCAN+rVV10", "starting_structure": "a measured one from the Crystallography Open Database"}, "ground_state": {"method": "r²SCAN+rVV10", "program": "dft", "energy_above_hull_meV_per_atom": 165, "magnetic_order": "none"}, "notes_on_the_results": {"notes": ["By Löwdin's projections, N's p orbital along the axis of Vzz holds 1.62 electrons, and the two across it 1.13 each on average. These counts move charge from anions to cations, so they compare only between sites with like neighbours, and to about 0.03 electron. In our tests such counts followed large changes of a gradient, but not always those of about 10%.", "The remaining notes are on the crystal's structure and ground state.", "Its volume ends 9% smaller than in the measured structure from which it began. The calculation leaves out thermal and zero-point expansion.", "Another structure of this formula, a measured one (COD 2236849) in space group P2_1/c too, made of separate C₆H₈N₂ molecules whose atoms are bonded differently, lies 43 meV per atom below the crystal."]}, "run_times": {"this_property": ["r²SCAN+rVV10 single point with electric field gradients (32 atoms, 144 k-points): 8 s on 16 vCPUs (AMD EPYC).", "r²SCAN+rVV10 single point (32 atoms, 144 k-points): 15 s on 16 vCPUs (AMD EPYC).", "Together these used 6.1 vCPU-minutes."]}}